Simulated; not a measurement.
{"formula": "AgHg2InS4", "space_group": "Cm", "property": "band gap", "method": {"name": "HSE06, without phonons or spin–orbit coupling, but for the values that name the coupling", "program": "dft", "known_error": "In our tests on 80 compounds of Cu or Ag, HSE06 missed the measured gap by 0.35 eV on average, and was usually too narrow."}, "notes": ["The change that spin–orbit coupling makes to the gap is from HSE06 made self-consistent with it.", "The remaining notes are on the crystal's structure and ground state.", "r²SCAN+rVV10 puts Cu's and Ag's filled d levels too high, so such a compound's gap is typically 0.6 to 1.1 eV too narrow, and can close."], "values": {"band_gap_eV": 0.69, "gap_type": "direct", "valence_top_at": "Γ", "conduction_bottom_at": "Γ", "least_direct_gap_eV": 0.69, "band_gap_with_spin_orbit_eV": 0.68, "least_direct_gap_with_spin_orbit_eV": 0.68}, "structure": {"cell": {"a": 15.122, "b": 4.122, "c": 7.157, "beta": 116.71}, "sites": [["Ag", "2a", 0, 0, 0], ["Hg", "2a", 0.2372, 0, 0.8821], ["Hg", "2a", 0.75, 0, 0.4318], ["In", "2a", 0.4938, 0, 0.464], ["S", "2a", 0.0462, 0, 0.6952], ["S", "2a", 0.3098, 0, 0.2952], ["S", "2a", 0.5638, 0, 0.2175], ["S", "2a", 0.8135, 0, 0.818]], "relaxed_in": "r²SCAN+rVV10", "starting_structure": "a calculated one, made by putting other elements into a structure from the Materials Project or the Crystallography Open Database and relaxing it with the learned potential PET-OMat"}, "ground_state": {"method": "r²SCAN+rVV10", "program": "dft", "energy_above_hull_meV_per_atom": 42, "band_gap_eV": 0.0, "band_gap_with_spin_orbit_eV": 0.0, "magnetic_order": "none"}, "notes_on_the_results": {"notes": ["The structure was relaxed as a metal's, since r²SCAN+rVV10 leaves it no gap."]}, "run_times": {"this_property": ["HSE06 single point with band energies, 4 runs (8 atoms): from 23 s (48 k-points, bands at 2 k-points) to 36 s (48 k-points, bands at 5 k-points) on 16 vCPUs (AMD EPYC), summing to 1.9 min.", "HSE06 single point, 2 runs (8 atoms): 48 s (80 k-points) and 49 s (48 k-points) on 16 vCPUs (AMD EPYC).", "HSE06+SOC single point (8 atoms, 48 k-points): 68 s on 16 vCPUs (AMD EPYC).", "HSE06+SOC single point with band energies (8 atoms, 48 k-points, bands at 5 k-points): 3.4 min on 16 vCPUs (AMD EPYC).", "Together these used 2.1 vCPU-hours."]}}